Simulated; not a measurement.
{"material": "amorphous Ga₀.₇Ta₀.₃O₁.₈ on InP", "family": "amorphous insulators on silicon, germanium and other cubic channels", "design": {"channel": "InP", "host": "Ga", "guest": "Ta", "share": 0.3, "nitrogen": 0}, "what": "one cell of amorphous Ga₀.₇Ta₀.₃O₁.₈", "formula": "Ga28Ta12O72", "method": "Quenched from the melt with the learned potential PET-MAD, which also gave the vibrations, and relaxed with its cell in r²SCAN (our DFT code). The gap with vibrations is from one snapshot, so its difference from the gap at rest is noisy. A gap is at Γ. It passes over one filled level for every 20 anions, and up to as many empty ones that are spread over fewer than ten atoms. The optical permittivity is from r²SCAN in VASP.", "check_against_measurements": {"summary": "This method failed its check, against internal photoemission from one group on 12 channels and photoemission from seven groups on silicon. Between channels, a change in the insulator's conduction edge over the channel's valence edge was 0.68 eV off (root mean square), where 0.5 was allowed and predicting no change gives 0.70. A change of insulator was 0.69 eV off for electrons, against 0.64, and 0.87 for holes, against 0.92. Without silica, both were about twice as far off as predicting no change. Against internal photoemission, the conduction edges of insulators other than silica lay 0.5 eV too low on silicon, on average, and 0.5 eV too high on germanium. Barriers for holes were 0.7 eV too high on average, and Al₂O₃'s and HfO₂'s on silicon 0.9 to 2.3 eV too high. Nine of the alloy channels weren't compared, SiGe among them. The channel's gap, which the barrier for electrons subtracts, is unchecked, as are the density, the permittivity and the bonds.", "properties": {}}, "caveats": ["By our own rule, a cell is partly crystallised if its cations' strongest Bragg peak is over half a perfect crystal's. Glassy ones have 0.15 to 0.4 of it, and some lie between.", "The hybrid's gaps of these glasses can miss those of real films by about 2 eV either way. Silica's is 9.9 eV against a measured 8.9 (Afanas'ev and Stesmans, 2000)."], "quench_ps": 14.4, "partly_crystallised": false, "density_g_cm3": 5.604, "optical_permittivity_zz": 3.309, "gap_ev": {"r2scan": 3.555, "hse06": 4.671, "dielectric_dependent_pbe0": 5.936, "dielectric_dependent_pbe0_with_vibrations": 5.841}, "cations": {"Ga": {"anions_around": 4.464, "median_bond_angstrom": 1.884}, "Ta": {"anions_around": 5.583, "median_bond_angstrom": 1.962}}, "largest_force_left_ev_angstrom": 0.046, "structure_from_learned_potential": {"lattice_angstrom": [[11.749, 0.0, 0.0], [0.0, 11.749, 0.0], [0.0, 0.0, 11.749]], "sites_fractional": [["Ga", 0.4849, 0.7646, 0.4424], ["O", 0.5964, 0.5069, 0.8708], ["Ta", 0.0806, 0.857, 0.4987], ["O", 0.1305, 0.3915, 0.5483], ["Ta", 0.9785, 0.4378, 0.5067], ["Ga", 0.6422, 0.0056, 0.0835], ["Ga", 0.2532, 0.6678, 0.6494], ["O", 0.143, 0.29, 0.3144], ["O", 0.6732, 0.1779, 0.4832], ["O", 0.7877, 0.0374, 0.0392], ["O", 0.7803, 0.9824, 0.7516], ["Ga", 0.4311, 0.8824, 0.6597], ["Ta", 0.4398, 0.4345, 0.5709], ["O", 0.6185, 0.7778, 0.3445], ["O", 0.1991, 0.9378, 0.4378], ["O", 0.341, 0.1539, 0.3812], ["O", 0.9916, 0.9802, 0.8687], ["Ta", 0.8838, 0.9958, 0.3632], ["O", 0.4215, 0.2099, 0.8429], ["Ga", 0.6937, 0.4351, 0.7618], ["O", 0.9565, 0.1283, 0.6882], ["O", 0.2064, 0.2465, 0.9874], ["Ga", 0.2674, 0.8468, 0.8677], ["Ga", 0.9697, 0.8063, 0.203], ["O", 0.8265, 0.8837, 0.2534], ["O", 0.597, 0.859, 0.1155], ["O", 0.1605, 0.7268, 0.5383], ["O", 0.1707, 0.1738, 0.5357], ["O", 0.0, 0.5016, 0.3655], ["O", 0.3585, 0.5569, 0.6166], ["Ga", 0.8567, 0.6742, 0.6261], ["Ta", 0.5335, 0.4888, 0.0399], ["O", 0.8896, 0.3148, 0.2561], ["O", 0.3499, 0.4114, 0.4037], ["O", 0.7358, 0.658, 0.5037], ["Ga", 0.8736, 0.5234, 0.9695], ["Ga", 0.0174, 0.1425, 0.5344], ["O", 0.4878, 0.5138, 0.1895], ["Ta", 0.9354, 0.9729, 0.7212], ["O", 0.7656, 0.9217, 0.4505], ["O", 0.0049, 0.114, 0.374], ["O", 0.3422, 0.0032, 0.6006], ["Ga", 0.1996, 0.3141, 0.6742], ["Ga", 0.2202, 0.0412, 0.6917], ["O", 0.145, 0.7686, 0.9254], ["O", 0.7428, 0.6035, 0.7357], ["Ga", 0.7705, 0.2713, 0.551], ["Ga", 0.3369, 0.0094, 0.4419], ["Ga", 0.3252, 0.3082, 0.9097], ["Ta", 0.7802, 0.7726, 0.3867], ["O", 0.3409, 0.3054, 0.5878], ["Ga", 0.1298, 0.487, 0.8497], ["O", 0.6364, 0.8085, 0.8417], ["O", 0.016, 0.8783, 0.3404], ["Ta", 0.4416, 0.7813, 0.0774], ["Ga", 0.6627, 0.1555, 0.3304], ["Ga", 0.1701, 0.6508, 0.0452], ["O", 0.9315, 0.7828, 0.7303], ["Ga", 0.6445, 0.9617, 0.8206], ["O", 0.0107, 0.131, 0.131], ["O", 0.9864, 0.9006, 0.0819], ["O", 0.511, 0.9855, 0.7447], ["O", 0.3983, 0.8657, 0.9534], ["O", 0.2805, 0.9992, 0.8344], ["O", 0.3164, 0.6857, 0.0848], ["O", 0.5069, 0.7703, 0.5916], ["O", 0.5424, 0.6554, 0.0051], ["O", 0.2578, 0.4004, 0.7927], ["O", 0.6476, 0.2928, 0.2618], ["O", 0.9552, 0.9854, 0.53], ["O", 0.9173, 0.7631, 0.5015], ["O", 0.1473, 0.6132, 0.7481], ["O", 0.4207, 0.3972, 0.9947], ["O", 0.731, 0.5161, 0.2965], ["Ga", 0.6921, 0.5197, 0.4475], ["O", 0.5401, 0.4909, 0.4472], ["O", 0.7832, 0.6541, 0.9752], ["Ta", 0.7586, 0.3906, 0.2077], ["Ta", 0.6671, 0.6605, 0.8741], ["O", 0.7689, 0.298, 0.7074], ["O", 0.0418, 0.3547, 0.7942], ["O", 0.875, 0.6892, 0.2762], ["O", 0.1725, 0.1782, 0.7498], ["O", 0.5896, 0.0532, 0.2301], ["O", 0.9903, 0.5805, 0.8886], ["O", 0.95, 0.547, 0.6141], ["O", 0.4639, 0.9247, 0.4116], ["O", 0.8114, 0.4117, 0.8787], ["O", 0.8921, 0.4852, 0.1191], ["O", 0.5768, 0.0389, 0.9436], ["Ga", 0.0124, 0.2202, 0.2581], ["Ga", 0.8927, 0.2932, 0.8084], ["O", 0.6734, 0.4151, 0.068], ["O", 0.5671, 0.4161, 0.6607], ["O", 0.3999, 0.8662, 0.2033], ["O", 0.3191, 0.7875, 0.7308], ["Ga", 0.4312, 0.062, 0.8615], ["O", 0.177, 0.5082, 0.9946], ["Ga", 0.5377, 0.9079, 0.2692], ["Ga", 0.9657, 0.5683, 0.2293], ["Ta", 0.2516, 0.275, 0.4265], ["Ga", 0.1002, 0.2254, 0.8846], ["O", 0.9491, 0.1905, 0.9177], ["O", 0.7945, 0.4221, 0.5049], ["O", 0.932, 0.2755, 0.523], ["O", 0.1057, 0.9313, 0.661], ["Ga", 0.4297, 0.5301, 0.3295], ["O", 0.3897, 0.669, 0.3724], ["O", 0.8045, 0.106, 0.2875], ["Ta", 0.9422, 0.0404, 0.0218], ["Ga", 0.0397, 0.7095, 0.8173], ["O", 0.0612, 0.6758, 0.1605]]}, "structure_after_r2scan": {"lattice_angstrom": [[11.24, -0.072, 0.227], [-0.072, 11.928, -0.175], [0.227, -0.175, 11.669]], "sites_fractional": [["Ga", 0.4552, 0.7627, 0.4034], ["O", 0.6051, 0.5098, 0.8758], ["Ta", 0.0851, 0.8559, 0.498], ["O", 0.1372, 0.3707, 0.5291], ["Ta", 0.9787, 0.4268, 0.4916], ["Ga", 0.6275, 0.0351, 0.0899], ["Ga", 0.2987, 0.6758, 0.6306], ["O", 0.1513, 0.2659, 0.3084], ["O", 0.5747, 0.2768, 0.4917], ["O", 0.782, 0.0787, 0.0599], ["O", 0.785, 0.9759, 0.7757], ["Ga", 0.4329, 0.8845, 0.6515], ["Ta", 0.4612, 0.4144, 0.5604], ["O", 0.6238, 0.7596, 0.3582], ["O", 0.1986, 0.934, 0.4083], ["O", 0.3825, 0.1517, 0.3821], ["O", 0.008, 0.9849, 0.8705], ["Ta", 0.8355, 0.0107, 0.406], ["O", 0.4429, 0.226, 0.8324], ["Ga", 0.702, 0.4281, 0.7615], ["O", 0.9533, 0.1309, 0.6959], ["O", 0.2132, 0.2526, 0.9828], ["Ga", 0.2794, 0.8585, 0.8828], ["Ga", 0.9643, 0.8102, 0.1999], ["O", 0.759, 0.9292, 0.2903], ["O", 0.6047, 0.8832, 0.1124], ["O", 0.1815, 0.7452, 0.541], ["O", 0.175, 0.1477, 0.5154], ["O", 0.9934, 0.499, 0.3529], ["O", 0.3643, 0.5341, 0.5987], ["Ga", 0.8757, 0.6635, 0.6309], ["Ta", 0.5405, 0.4878, 0.0428], ["O", 0.8897, 0.2822, 0.2255], ["O", 0.3618, 0.3891, 0.387], ["O", 0.7523, 0.6461, 0.5043], ["Ga", 0.8898, 0.5147, 0.9558], ["Ga", 0.014, 0.1418, 0.5325], ["O", 0.5048, 0.5178, 0.196], ["Ta", 0.9417, 0.9713, 0.727], ["O", 0.7601, 0.8971, 0.5041], ["O", 0.9713, 0.105, 0.3643], ["O", 0.3467, 0.0024, 0.5941], ["Ga", 0.1984, 0.3207, 0.6735], ["Ga", 0.2266, 0.0444, 0.6936], ["O", 0.1473, 0.7748, 0.9322], ["O", 0.7569, 0.6039, 0.7359], ["Ga", 0.7381, 0.2686, 0.5364], ["Ga", 0.3428, 0.0063, 0.4352], ["Ga", 0.3345, 0.318, 0.9018], ["Ta", 0.7879, 0.7699, 0.4057], ["O", 0.3403, 0.2953, 0.5814], ["Ga", 0.1452, 0.5004, 0.834], ["O", 0.6293, 0.8015, 0.8496], ["O", 0.9646, 0.8719, 0.3505], ["Ta", 0.4536, 0.7786, 0.0886], ["Ga", 0.5629, 0.1855, 0.3573], ["Ga", 0.17, 0.6557, 0.0448], ["O", 0.9434, 0.7862, 0.7322], ["Ga", 0.6376, 0.9507, 0.8338], ["O", 0.0417, 0.1152, 0.1172], ["O", 0.9453, 0.9039, 0.0854], ["O", 0.5212, 0.9845, 0.7369], ["O", 0.3918, 0.88, 0.9904], ["O", 0.2874, 0.0079, 0.8379], ["O", 0.3191, 0.688, 0.0909], ["O", 0.4405, 0.757, 0.5627], ["O", 0.5532, 0.6566, 0.0163], ["O", 0.2728, 0.4066, 0.7867], ["O", 0.6388, 0.2903, 0.2638], ["O", 0.9527, 0.9883, 0.539], ["O", 0.9391, 0.7491, 0.5078], ["O", 0.1775, 0.6239, 0.7359], ["O", 0.4127, 0.4087, 0.0031], ["O", 0.7595, 0.5012, 0.2818], ["Ga", 0.7023, 0.5168, 0.4308], ["O", 0.5443, 0.5037, 0.4389], ["O", 0.7996, 0.6486, 0.9753], ["Ta", 0.7609, 0.3685, 0.1922], ["Ta", 0.6799, 0.6593, 0.8771], ["O", 0.7587, 0.287, 0.6954], ["O", 0.0513, 0.3504, 0.7797], ["O", 0.852, 0.7037, 0.2591], ["O", 0.1825, 0.1818, 0.7441], ["O", 0.5727, 0.0691, 0.2414], ["O", 0.9955, 0.58, 0.8573], ["O", 0.9625, 0.5326, 0.6065], ["O", 0.4835, 0.9291, 0.4176], ["O", 0.8242, 0.4032, 0.8629], ["O", 0.8998, 0.475, 0.1048], ["O", 0.5694, 0.0488, 0.9444], ["Ga", 0.0205, 0.1996, 0.2483], ["Ga", 0.8957, 0.2726, 0.7846], ["O", 0.6724, 0.3925, 0.0567], ["O", 0.5779, 0.4312, 0.6643], ["O", 0.4354, 0.8205, 0.2431], ["O", 0.3363, 0.795, 0.748], ["Ga", 0.4377, 0.0805, 0.8499], ["O", 0.1692, 0.5167, 0.9865], ["Ga", 0.5835, 0.9101, 0.2792], ["Ga", 0.941, 0.5712, 0.2245], ["Ta", 0.2594, 0.2648, 0.4247], ["Ga", 0.1022, 0.2315, 0.8834], ["O", 0.9457, 0.1937, 0.9185], ["O", 0.7944, 0.4121, 0.4909], ["O", 0.928, 0.2693, 0.52], ["O", 0.1122, 0.9345, 0.6552], ["Ga", 0.4228, 0.5239, 0.3318], ["O", 0.3517, 0.6494, 0.3722], ["O", 0.733, 0.1306, 0.445], ["Ta", 0.9385, 0.0462, 0.0198], ["Ga", 0.0612, 0.714, 0.8088], ["O", 0.0538, 0.681, 0.1612]]}, "run_times": ["r²SCAN and HSE06 on the channel's crystal in our DFT code (8 atoms): 28 s on 16 vCPUs (AMD EPYC).", "melt, quench and vibrations of the glass with PET-MAD, 6 runs (112 atoms): 1,640 to 2,777 s each on 4 vCPUs (AMD EPYC).", "r²SCAN relaxation of the glass in our DFT code, 6 runs (112 atoms): 153 to 510 s each on 16 vCPUs (AMD EPYC, Intel Xeon).", "levels of the glass in our DFT code, once with HSE06 and twice with dielectric-dependent PBE0, 6 runs (112 atoms): 334 to 880 s each on 16 vCPUs (AMD EPYC, Intel Xeon).", "melt and quench of the insulator on the channel with PET-MAD, 10 runs (257 atoms): 969 to 1,777 s each on 16 vCPUs (AMD EPYC, Intel Xeon).", "r²SCAN relaxation of the stack in our DFT code, 10 runs (257 atoms): 211 to 493 s each on 16 vCPUs (AMD EPYC, Intel Xeon)."]}